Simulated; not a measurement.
{"property": "how strain changes a hop's barrier", "host": "fcc Al", "formula": "Al", "defect": "Mo on a site of Al paired with a vacancy of Al", "symbol": "Mo_Al–v_Al", "method": "Plane-wave PAW DFT, in a supercell of 108 sites with 6×6×6 k-points, Methfessel–Paxton smearing of 0.2 eV and the defect's own symmetry, at 0 K and without vibrations, dispersion or spin–orbit coupling. The starts are the lowest form and the highest saddle of the lowest path for long-range travel that a search with elastic bands had found in r²SCAN, without strain and with an older build. That path keeps the vacancy within 4.0 Å of the guest. PBEsol relaxed the atoms to 0.005 eV/Å without strain, and to 0.01 at each strain of the series. The saddle, to twice those forces, came from a minimum-mode search on 2×2×2 k-points that tested its curvature and order once but not its ends, and was mostly followed by relaxations across that mode and our own Newton steps along it. r²SCAN and RPBE each moved the atoms again, without strain. Each method has its own lattice and elastic constants, and its cutoff's middle is 390 eV in PBEsol, 450 eV in r²SCAN and 390 eV in RPBE. Each relaxed cell was searched for lower electronic states of that symmetry. A strained one starts from the unstrained structure and magnetic order, so another form may come lower under strain. Dipoles come from the stress less the perfect supercell's, averaged over the defect's own symmetry.", "known_error": "This kind missed its check against measurements. The main methods missed five measured migration volumes, all small and four of them in metals, by 93% of their mean size on average, and one in its sign. PBEsol came within 15% on average of ten activation volumes of diffusion in Cu, Ag, Au and Al, but those are mostly the vacancy's formation. Five interstitials' anisotropies at rest in bcc metals came within 4% on average, though four were measured only as one range. No compound or saddle's anisotropy was checked. The k-mesh suits the barrier and the migration volume, in which its error mostly cancels, but is coarse for each state's own relaxation volume and dipole. ", "definitions": "Strain and stress are positive in tension. The conventional cell's a lies along x and its b in the plane of x and y, and tensors are listed as xx, yy, zz, yz, xz and xy. The elastic dipole is minus the formation energy's slope in the strain, with the atoms' chemical potentials fixed. The relaxation volume is that energy's slope in the pressure, where 1 Å³ is 6.24 meV/GPa. It's the crystal's change of volume at a fixed number of sites. An atom's listed neighbours are only its nearest, and may leave out bonds that are over about a tenth longer. So these volumes and the series leave out the new site that a vacancy's atom may take elsewhere, which its formation volume and enthalpy would include. The barrier is the saddle's energy over the lowest form's, which needn't lie beside it, and leaves out the defect's formation. The migration dipole is the saddle's less the mean over the lowest form's orientations, and a positive migration volume means that pressure raises the barrier. Under biaxial strain the crystal is a film on the named plane with a free face, and under uniaxial stress a bar along the named direction with free sides, both by linear elasticity. Slopes are for the printed orientation under each equivalent plane or direction. The series takes at each sign the one that lowers the energy most, as if the defect could turn, and does so for the form and the saddle separately, so it gives the easiest copy of this hop, which needn't be enough for long-range travel. The barrier's slopes hold only while a strain splits the lowest form's orientations by less than kT.", "notes": [], "host_crystal": {"space_group": "Fm-3m", "a_b_c_Å": {"PBEsol": [4.015, 4.015, 4.015], "r²SCAN": [3.994, 3.994, 3.994], "RPBE": [4.065, 4.065, 4.065]}, "volume_per_atom_Å3": {"PBEsol": 16.18, "r²SCAN": 15.93, "RPBE": 16.8}, "bulk_modulus_GPa": {"PBEsol": 82, "r²SCAN": 92, "RPBE": 76}, "elastic_constants_in_PBEsol_GPa": {"C11": 118, "C12": 64, "C44": 36}}, "lowest_form": {"structure_in_PBEsol": {"point_group_within_0.04_Å": "4mm", "in_words": "One Mo has 12 Al at 2.76 to 2.79 Å, and lies on a site of Al, which in the perfect crystal has 12 neighbours at a mean 2.84 Å. A site of Al, which in the perfect crystal has 12 neighbours at a mean 2.84 Å, is empty, with 12 Al at 2.76 to 2.81 Å from its middle.", "nearest_atoms_Å": ["Mo 1.99 0.00 0.00", "Al 0.03 1.95 0.00", "Al 0.03 0.00 1.95", "Al -1.97 1.95 1.95", "Al 0.03 -1.95 0.00", "Al 0.03 0.00 -1.95", "Al -1.97 -1.95 1.95", "Al -1.97 1.95 -1.95", "Al -1.97 -1.95 -1.95", "Al 2.02 1.97 1.97", "Al 2.02 -1.97 1.97", "Al 2.02 1.97 -1.97", "Al 2.02 -1.97 -1.97", "Al -3.96 1.98 0.00", "Al -3.96 0.00 1.98", "Al -3.96 -1.98 0.00", "Al -3.96 0.00 -1.98", "Al 3.98 1.96 0.00", "Al 3.98 0.00 1.96", "Al 3.98 -1.96 0.00"]}, "Bader_charges_and_volumes_in_PBEsol": "Mo -1.57 e and 23.9 Å³", "elastic_dipole_eV": {"PBEsol": [-6.2, -5.3, -5.3, 0.0, 0.0, 0.0], "r²SCAN": [-5.5, -3.5, -3.5, 0.0, 0.0, 0.0], "RPBE": [-5.8, -4.9, -4.9, 0.0, 0.0, 0.0]}, "relaxation_volume_Å3": {"PBEsol": -10.9, "r²SCAN": -7.3, "RPBE": -11.0}}, "saddle": {"structure_in_PBEsol": {"point_group_within_0.04_Å": "mmm", "in_words": "One Mo lies between the sites, with 4 Al at 2.58 Å. A site of Al, which in the perfect crystal has 12 neighbours at a mean 2.84 Å, is empty, with 2 Al at 2.56 Å and 9 Al at 2.79 to 2.95 Å from its middle. A second has the same distances.", "nearest_atoms_Å": ["Mo 0.00 0.00 0.00", "Al -2.78 0.85 0.00", "Al -0.85 2.78 0.00", "Al 2.78 -0.85 0.00", "Al 0.85 -2.78 0.00", "Al 0.99 -0.99 2.17", "Al -0.99 0.99 2.17", "Al 0.99 -0.99 -2.17", "Al -0.99 0.99 -2.17", "Al -2.96 -1.03 2.00", "Al 1.03 2.96 2.00", "Al 2.96 1.03 2.00", "Al -1.03 -2.96 2.00", "Al -2.96 -1.03 -2.00", "Al 1.03 2.96 -2.00", "Al 2.96 1.03 -2.00", "Al -1.03 -2.96 -2.00", "Al 2.99 2.99 0.00", "Al -2.99 -2.99 0.00"]}, "change_in_the_cell's_moment_μB": {"PBEsol": 0.0, "r²SCAN": 0.9, "RPBE": 0.0}, "guest's_moment_μB": {"PBEsol": 0.0, "r²SCAN": 0.9, "RPBE": 0.0}, "Bader_charges_and_volumes_in_PBEsol": "Mo -1.46 e and 27.2 Å³", "elastic_dipole_eV": {"PBEsol": [-6.9, -6.9, 1.4, 0.0, 0.0, 2.3], "r²SCAN": [-5.8, -5.8, 3.0, 0.0, 0.0, 2.7], "RPBE": [-6.3, -6.3, 1.7, 0.0, 0.0, 2.3]}, "relaxation_volume_Å3": {"PBEsol": -8.1, "r²SCAN": -5.1, "RPBE": -7.6}}, "hop": {"largest_moves_between_its_ends": "Mo by (2.1, 2.1, 0.0) Å", "barrier_eV": {"PBEsol": 2.35, "r²SCAN": 2.5, "RPBE": 2.24}, "migration_dipole_eV": {"PBEsol": [-1.3, -1.3, 7.0, 0.0, 0.0, 2.3], "r²SCAN": [-1.7, -1.7, 7.1, 0.0, 0.0, 2.7], "RPBE": [-1.0, -1.0, 6.9, 0.0, 0.0, 2.3]}, "migration_volume_Å3": {"PBEsol": 2.8, "r²SCAN": 2.2, "RPBE": 3.4}, "slopes_of_the_barrier": {"meV_per_%_of_biaxial_strain": {"(1 1 1), (1 1 -1)": {"PBEsol": 13, "r²SCAN": 17, "RPBE": 11}, "(1 -1 -1), (1 -1 1)": {"PBEsol": -45, "r²SCAN": -47, "RPBE": -47}}, "meV_per_%_of_strain_under_uniaxial_stress": {"[1 0 0], [0 1 0]": {"PBEsol": 33, "r²SCAN": 35, "RPBE": 31}, "[0 0 1]": {"PBEsol": -79, "r²SCAN": -82, "RPBE": -77}}}, "classical_rates_with_an_assumed_prefactor_of_1e13_per_s": {"at_400_°C": {"log10_of_hops_per_s": {"PBEsol": -4.6, "r²SCAN": -5.7, "RPBE": -3.8}, "factor_at_1_GPa_of_pressure": {"PBEsol": 0.74, "r²SCAN": 0.79, "RPBE": 0.69}, "range_of_the_methods_in_decades": 1.9}}}, "agreement_of_the_methods": "Each of the defect's volumes and slopes has 3 methods. Of the 7 that aren't close to zero, they agree on every sign, and their range is a median 34% of the largest size.", "series_in_PBEsol": {"hydrostatic_pressure": {"volume_change_%": [-1.5, 0.0, 1.5], "pressure_GPa": [1.28, 0.0, -1.19], "lowest_form": {"mean_distance_from_Mo_to_its_12_nearest_Al_Å": [2.769, 2.779, 2.789], "mean_distance_from_an_empty_site_of_Al_to_its_neighbours_Å": [2.773, 2.788, 2.803]}, "saddle": {"mean_distance_from_Mo_to_its_4_nearest_Al_Å": [2.573, 2.583, 2.593], "mean_distance_from_an_empty_site_of_Al_to_its_neighbours_less_any_that_has_left_its_site_Å": [2.797, 2.81, 2.822]}, "barrier_eV": [2.372, 2.352, 2.329]}, "biaxial_strain_on_(1 1 1)_unless_another_is_named": {"strain_%": [-2.0, -1.0, 0.0, 1.0, 2.0], "stress_GPa": [-3.16, -1.48, 0.0, 1.28, 2.36], "volume_change_per_unit_strain": 1.12, "lowest_form": {"mean_distance_from_Mo_to_its_12_nearest_Al_Å": [2.761, 2.77, 2.779, 2.786, 2.792], "mean_distance_from_an_empty_site_of_Al_to_its_neighbours_Å": [2.764, 2.776, 2.788, 2.799, 2.809]}, "saddle": {"plane": ["(1 1 1)", "(1 1 1)", null, "(1 -1 -1)", "(1 -1 -1)"], "mean_distance_from_Mo_to_its_4_nearest_Al_Å": [2.565, 2.574, 2.583, 2.588, 2.593], "mean_distance_from_an_empty_site_of_Al_to_its_neighbours_less_any_that_has_left_its_site_Å": [2.792, 2.801, 2.81, 2.819, 2.827]}, "barrier_eV": [2.315, 2.339, 2.352, 2.306, 2.259]}, "uniaxial_stress_along_[1 0 0]_unless_another_is_named": {"strain_%": [-1.0, 0.0, 1.0], "stress_GPa": [-0.74, 0.0, 0.73], "volume_change_per_unit_strain": 0.3, "lowest_form": {"direction": ["[1 0 0]", null, "[0 1 0]"], "mean_distance_from_Mo_to_its_12_nearest_Al_Å": [2.777, 2.779, 2.781], "mean_distance_from_an_empty_site_of_Al_to_its_neighbours_Å": [2.784, 2.788, 2.79]}, "saddle": {"direction": ["[1 0 0]", null, "[0 0 1]"], "mean_distance_from_Mo_to_its_4_nearest_Al_Å": [2.585, 2.583, 2.592], "mean_distance_from_an_empty_site_of_Al_to_its_neighbours_less_any_that_has_left_its_site_Å": [2.807, 2.81, 2.813]}, "barrier_eV": [2.328, 2.352, 2.275]}}, "run_times": ["PBEsol relaxation and search for lower states of the perfect supercell, in the DFT code (108 atoms): 37 s on 16 vCPUs (AMD EPYC).", "PBEsol relaxation and search for lower states, in the DFT code (107 atoms): 227 s on 16 vCPUs (AMD EPYC).", "PBEsol relaxations and searches for lower states under strain of the perfect supercell, in the DFT code, 6 runs (108 atoms): 57 to 175 s each on 16 vCPUs (AMD EPYC).", "PBEsol relaxations and searches for lower states under strain, in the DFT code, 2 runs (107 atoms): 636 to 1,004 s each on 16 vCPUs (Intel Xeon).", "PBEsol relaxations and searches for lower states under strain, in the DFT code, in which at least one calculation stopped for want of memory (107 atoms): 411 s on 16 vCPUs (Intel Xeon).", "PBEsol relaxations and searches for lower states under strain, in the DFT code (107 atoms): 1,470 s on 32 vCPUs (Intel Xeon).", "PBEsol saddle search, in the DFT code (107 atoms): 366 s on 16 vCPUs (Intel Xeon).", "PBEsol saddle search and search for lower states, in the DFT code (107 atoms): 466 s on 16 vCPUs (Intel Xeon).", "PBEsol saddle searches and searches for lower states under strain, in the DFT code, 2 runs (107 atoms): 710 to 1,666 s each on 16 vCPUs (Intel Xeon).", "PBEsol saddle searches and searches for lower states under strain, in the DFT code, in which at least one calculation stopped for want of memory (107 atoms): 1,939 s on 16 vCPUs (Intel Xeon).", "PBEsol saddle searches and searches for lower states under strain, in the DFT code (107 atoms): 1,518 s on 32 vCPUs (AMD EPYC 9755).", "r²SCAN relaxation and search for lower states of the perfect supercell, in the DFT code (108 atoms): 38 s on 16 vCPUs (AMD EPYC).", "r²SCAN relaxation and search for lower states, in the DFT code (107 atoms): 549 s on 16 vCPUs (Intel Xeon).", "r²SCAN saddle search and search for lower states, in the DFT code (107 atoms): 881 s on 16 vCPUs (AMD EPYC).", "RPBE relaxation and search for lower states of the perfect supercell, in the DFT code (108 atoms): 37 s on 16 vCPUs (AMD EPYC).", "RPBE relaxation and search for lower states, in the DFT code (107 atoms): 373 s on 16 vCPUs (Intel Xeon).", "RPBE saddle search and search for lower states, in the DFT code (107 atoms): 543 s on 16 vCPUs (Intel Xeon)."]}